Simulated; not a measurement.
{"material": "amorphous Si₅₉H₃₄C₇ at 2.000 g/cm³", "nominal_atomic_percent": {"C": 7.0, "H": 34.0, "Si": 59.0}, "how_its_cells_were_made": "Learned potentials (NEPs) cooled 6 melts of about 129 atoms (starting temperature 2200 to 2400 K) at 5.1 to 21 K/ps, at the stated density. Of several coolings of each, the amorphous one of lowest energy was annealed by the learned potential PET-MAD. The amorphous ones were 6 from NEP89. VASP, in r²SCAN+rVV10 without spin, then relaxed each glass's atoms at 0 K. Springs hindered gas molecules from forming while it was hot. The density is an input. So fast a quench leaves far more dangling bonds than a real film has, and the composition may really crystallise or unmix.", "caution": "Some of these results are doubtful; see the notes after them.", "remarks": ["Some of these results are doubtful; see the notes after them."], "cells": 6, "density": {"method": "It's an input.", "g_per_cm3": 2.0}, "pressure": {"method": "The static pressure at that density, in r²SCAN+rVV10 by our DFT code.", "known_error": "It was within 1.5 GPa of VASP's in 19 films. It depends on the quench, and isn't a prediction of a deposited film's stress.", "gpa": 2.0}, "thermal_conductivity": {"method": "Calculated by the harmonic theory of Allen and Feldman, in r²SCAN+rVV10 without spin, by our plane-wave PAW DFT code. That relaxed each cell's atoms again at its volume, to 0.003 eV/Å, and found its force constants by perturbation theory, at 500 eV and the k-point (¼, ¼, ¼). They were interpolated to 4×4×4 wavevectors, with the long-ranged forces of the Born charges. Those forces are left out in cells 1, 2, 3, 4 and 5, where the filled and empty levels at that k-point, which may be a defect's, lie within 0.5 eV, and the levels there are smeared by 0.05 eV. A mode's diffusivity sums its couplings to the others by the heat flux, and we gave that sum's delta function a Gaussian's standard deviation of 1.1 meV, which is four spacings of the lower half of the modes. The modes have Bose–Einstein statistics, and the structure is frozen at every temperature. Anharmonicity, the long free paths of sound waves, any electrons' heat and a film's interfaces are left out.", "known_error": "It failed its check, and can read far too low. For 17 films of silicon nitride, silicon and carbon at room temperature, it gave a median 0.7 of the measured value, and 0.4 to 1.0 for eight in ten. It told them apart no better than one constant does. Hydrogenated silicon came out at a third of the measured value, and a bulk diamond-like carbon at under a tenth. Three carbon films read 0.8 to 1.5 at room temperature, and 0.4 to 0.9 at 100 K.", "numerical_tests": "In tests on ten networks' cells, more k-points moved the value at 300 K by 1% or less, and the Born charges' forces by up to 3%. Twice the atoms raised silicon's by 11%. VASP's force constants, with our own sum, agreed within about 1% in one cell.", "cautions": ["Some of these results are doubtful; see the notes after them."], "at_300_k_w_per_m_k": 0.534, "its_standard_error_over_the_cells": 0.01, "by_cell_at_300_k_w_per_m_k": {"1": 0.515, "2": 0.552, "3": 0.473, "4": 0.565, "5": 0.547, "6": 0.55}, "thermal_diffusivity_at_300_k_mm2_per_s": 0.307, "by_temperature_w_per_m_k": {"100 K": 0.337, "150 K": 0.429, "200 K": 0.482, "250 K": 0.513, "300 K": 0.534, "400 K": 0.557, "500 K": 0.568, "600 K": 0.575}, "notes_on_the_results": {"cautions": ["In cells 1 and 6, halving or doubling the Gaussian changes the value at 100 K by 10 to 11%."]}}, "minimum_thermal_conductivity": {"method": "Cahill and Pohl's formula, for comparison, with the speeds of sound from Voigt's averages of VASP's r²SCAN+rVV10 elastic constants. For those a learned potential proposed how the ions follow a strain.", "known_error": "For 17 films, the value at 300 K was a median 0.75 of the measured one, and 0.55 to 1.5 for eight in ten. It told them apart no better than one constant does.", "longitudinal_and_transverse_speeds_km_per_s": [6.81, 3.89], "at_300_k_w_per_m_k": 1.1, "at_high_temperature_w_per_m_k": 1.4}, "thermodynamics": {"method": "Our harmonic sums over the same r²SCAN+rVV10 modes of our DFT code, at constant volume.", "known_error": "They weren't checked against measurements. They leave out anharmonicity, expansion, the glass transition and the configurational entropy.", "heat_capacity_j_per_g_k": {"100 K": 0.353, "150 K": 0.536, "200 K": 0.681, "250 K": 0.789, "300 K": 0.871, "400 K": 0.983, "500 K": 1.06, "600 K": 1.11}, "vibrational_entropy_at_300_k_j_per_k_and_mole_of_atoms": 15.8, "zero_point_energy_mev_per_atom": 131.0}, "vibrations": {"method": "Our sums over the same harmonic r²SCAN+rVV10 modes and Allen–Feldman diffusivities of our DFT code, with the cells pooled. A participation ratio is 1 where all atoms share a mode's energy equally.", "known_error": "They weren't checked against measurements. In four cells of various glasses, VASP's wavenumbers agreed within about 5 cm⁻¹ (root mean square). So small a cell describes the lowest band poorly, and overstates a localised mode's participation ratio.", "columns": ["per cent of the modes", "their mean diffusivity in mm²/s", "per cent of the conductivity at 300 K", "their mean participation ratio at Γ", "per cent of the infrared intensity at Γ, by the Born charges of cell 6"], "by_wavenumber_per_cm": {"0 to 200": [25.0, 0.53, 67.8, 0.39, 2.6], "200 to 400": [20.3, 0.269, 24.3, 0.3, 4.5], "400 to 600": [24.0, 0.085, 7.3, 0.19, 17.1], "600 to 800": [9.3, 0.027, 0.6, 0.04, 42.4], "800 to 1000": [2.0, 0.003, 0.0, 0.03, 3.8], "1000 to 1200": [0.9, 0.001, 0.0, 0.04, 0.1], "1200 to 1400": [3.7, 0.004, 0.0, 0.05, 2.4], "1400 to 1600": [3.5, 0.006, 0.0, 0.04, 1.4], "2000 to 2200": [3.6, 0.001, 0.0, 0.01, 15.4], "2200 to 2400": [1.4, 0.001, 0.0, 0.01, 5.1], "2800 to 3000": [0.5, 0.0, 0.0, 0.02, 0.4], "3000 to 3200": [5.8, 0.002, 0.0, 0.02, 4.8], "3200 to 3400": [0.1, 0.0, 0.0, 0.01, 0.1]}}, "notes_on_the_results": {"caution": ["Some or all of this glass's cells have partly unmixed, into domains about as wide as a cell. So the values can depend on the cell's size, and needn't be a uniform glass's."], "remarks": ["The cells together hold free molecules, which a real film might lose: 2 C2H6, 16 CH4."]}, "run_times": ["r²SCAN+rVV10 relaxation, perturbation theory and Allen–Feldman sums in our DFT code, 5 runs (129 to 130 atoms): 1,674 to 2,651 s each on 16 vCPUs (AMD EPYC, Intel Xeon).", "r²SCAN+rVV10 relaxation, perturbation theory with a field and Allen–Feldman sums in our DFT code (129 atoms): 1,820 s on 16 vCPUs (AMD EPYC)."]}